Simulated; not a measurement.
{"title": "The residual resistivity of Ni3Al (L12) with O between the sites, 5.8 for each 100 of all its sites", "composition, at.%": {"Al": 23.6, "Ni": 70.9, "O": 5.5}, "the perfect crystal": "Ni3Al (L12), Pm-3m (221)", "series": ["The residual resistivity of Ni3Al (L12) with O between the sites", "The residual resistivity of Ni3Al (L12) with defects, about 6 for each 100 of all the crystal's sites", "The residual resistivity of conductors with O between the sites, about 6 for each 100 of all the crystal's sites"], "method": "The Kubo–Greenwood formula, summed by our own script on the levels and velocities of plane-wave PAW DFT in VASP 6.6.1, in PBEsol, r²SCAN and LDA, all on structures that PBEsol relaxed at 520 eV on 2×2×2 k-points. Each method has one self-consistent run on each cell, on 8 other inequivalent k-points, at 400 eV, with a Gaussian smearing of 0.1 eV and the PBE PAW datasets O, Al and Ni. The moments are collinear and began parallel, but were free to turn over, and no other magnetic order was tried. Each spin's resistivity is fitted alone, and the two are combined in parallel, as if no spin flipped. PBEsol comes first, since r²SCAN tends to overestimate metals' moments. Since weak moments are easily lost, each run's charge first settled without spin, and moments of 0.4 μB on each Ni then had 20 steps of plain mixing, before Pulay's. The atoms' relaxation lacked that care, and may have had smaller moments or none. A periodic cell conducts perfectly by itself, so each one's conductivity, as a mean over directions, was summed with an added scattering rate η of 0.1 to 0.5 eV (a Lorentzian's half width), and fitted to 1/(ρ + aη) + cη. The result is the cells' mean ρ, and the extrapolation is our own. The atoms are at rest, so it leaves out phonons, as well as grain boundaries, surfaces, spin–orbit coupling and localisation beyond the cell.", "structures found by": "Three supercells of different shapes each had 52 Al and 156 Ni sites. In each, 12 O atoms were put at random, but at least 2.45 Å apart, on images of one place. That place is the lowest that the learned potential PET-MAD found for a lone one, by relaxing it from 5 holes and points between neighbours. Each cell was shaken and relaxed on PET-MAD, and PBEsol then relaxed its atoms and its cell. The disorder is frozen in, and wasn't annealed. We didn't calculate whether the crystal would hold so much, or would hold it in this form, so a real film may instead have other defects, clusters or a second phase.", "our tests": "We compared about 680 of our results with about 3 defects for each 100 sites, in PBEsol, with the dilute limit by another method and program, which they needn't match exactly. In hosts with ample carriers, about 530 defects with no spin gave a median of 0.99 times that limit, with four fifths between 0.78 and 1.22 times, and all between 0.3 and 2.5. Another 70 weak scatterers, whose limit is under 5 µΩ·cm, gave 0.8 to 2.3 times, and 34 that were run with spin 0.2 to 1.9. In semimetals and other hosts with few carriers, 46 gave 0.1 to 3.3 times. That leaves out the cases that we call unresolved and ten whose guests lay in another place, and no larger amount was compared. The functionals share these errors, so their spread is no bound on them.", "lab check": "This method narrowly passed its lab check on crystals. r²SCAN (or PBEsol, for three with moments) was off by a factor of 1.32 on average, where our limit for passing is 1.35, against the measured residual resistivities of 21 crystals with 2 to 26% of vacancies or solutes. It gave 0.6 to 1.3 times the measured value, but 3.5 times for one nitride whose perfect crystal is unstable. It put in the right order all ten pairs that differ only in amount, and whose measured values differ by over 20%. None had interstitials or exchanged atoms, and none was of NiAl, TiN, Ru, Mo, Rh or Ir.", "doubts": ["Its moments began parallel, and its electrons' spins never flip. Unaligned moments or spin–orbit coupling could raise the value. r²SCAN tends to overestimate metals' moments.", "Some of these results are doubtful; see the notes after them."], "results": {"PBEsol": {"the residual resistivity, in µΩ·cm": 121, "the same from each cell alone, µΩ·cm": [123, 118, 122], "the same from η of 0.2 to 0.6 eV, µΩ·cm": 128, "the same for each spin alone, along the starting moments and against them, as a mean over the cells with spin, µΩ·cm": [320, 200], "the same for the perfect crystal, which should give zero, µΩ·cm": 3.1, "the perfect crystal's for each spin alone, µΩ·cm": [5.5, 7.2], "the perfect crystal's states there": 0.9}, "r²SCAN": {"the residual resistivity, in µΩ·cm": 122, "the same from each cell alone, µΩ·cm": [127, 117, 122], "the same from η of 0.2 to 0.6 eV, µΩ·cm": 129, "the same for each spin alone, along the starting moments and against them, as a mean over the cells with spin, µΩ·cm": [280, 220], "the same for the perfect crystal, which should give zero, µΩ·cm": 2.2, "the perfect crystal's for each spin alone, µΩ·cm": [3.9, 4.8], "the perfect crystal's states there": 0.55}, "LDA": {"the residual resistivity, in µΩ·cm": 113, "the same from each cell alone, µΩ·cm": [114, 110, 116], "the same from η of 0.2 to 0.6 eV, µΩ·cm": 121, "the same for each spin alone, along the starting moments and against them, as a mean over the cells with spin, µΩ·cm": [240, 210], "the same for the perfect crystal, which should give zero, µΩ·cm": 4.2, "the perfect crystal's for each spin alone, µΩ·cm": [8.0, 8.7], "the perfect crystal's states there": 1.2}}, "the methods' range, as % of their mean": 8, "the resistivity over the number of defects for each 100 of all the sites, µΩ·cm": {"PBEsol": 21, "r²SCAN": 21, "LDA": 20}, "the relaxed cells, in PBEsol": {"density, g/cm³": 7.54, "the perfect crystal's density, g/cm³": 7.75, "swelling over the perfect crystal with as many sites, % by volume (unsure by 0.5 points or more)": 4.6, "a guest's mean number of host atoms within 1.25 times its distance from the second nearest": {"Al": 2.0, "Ni": 4.0}, "the largest principal strain of any cell against the perfect crystal, at equal volumes, % (unsure by up to 2 points)": 0.3, "shortest and typical distance from an atom of the first element to the nearest of the second, Å": {"O–O": [2.47, 2.89], "O–Al": [1.87, 1.92], "O–Ni": [1.83, 1.89], "Al–Al": [3.2, 3.42], "Al–Ni": [2.3, 2.42], "Ni–Ni": [2.37, 2.45]}}, "the first cell": {"vectors, Å": [[-0.003, -10.708, -7.142], [0.004, -7.144, 10.722], [-14.274, 0.0, -0.005]]}, "notes_on_the_results": {"doubts": ["Any ferromagnetism of this crystal is weak, depends on the functional, and may not be the real crystal's."]}, "run_times": ["relaxations with the learned potential PET-MAD, and not DFT, 5 runs (57 to 220 atoms): 27 to 68 s each on 4 vCPUs (AMD EPYC, Intel Xeon).", "PBEsol test for moments, in VASP, 4 runs (208 to 220 atoms): 2,474 to 4,520 s each on 32 vCPUs (AMD EPYC).", "PBEsol relaxation, in VASP, 4 runs (208 to 220 atoms): 3,012 to 20,123 s each on 32 vCPUs (AMD EPYC).", "r²SCAN single point with optical matrix elements, in VASP, 6 runs (208 to 220 atoms): 7,233 to 21,472 s each on 32 vCPUs (AMD EPYC, Intel Xeon).", "PBEsol single point with optical matrix elements, in VASP, 6 runs (208 to 220 atoms): 4,655 to 7,884 s each on 32 vCPUs (Intel Xeon).", "LDA single point with optical matrix elements, in VASP, 6 runs (208 to 220 atoms): 3,884 to 14,442 s each on 32 vCPUs (AMD EPYC, Intel Xeon)."]}